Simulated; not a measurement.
{"formula": "RbNb4Br11", "space_group": "Pmma", "property": "refractive index and optical absorption", "method": {"name": "r²SCAN+rVV10 by independent particles, moved to HSE06's gap, without excitons, local fields, phonons or spin–orbit coupling", "program": "dft", "known_error": "In our tests on 54 crystals with direct gaps over 1.2 eV, it missed the refractive index measured below the gap by 3% on average, while Abbe numbers were about a quarter too high, and absorption near the edge was often only half the measured."}, "notes": ["The onsets share the error of HSE06's gap. We have no test on such crystals, and in our tests on other compounds of early transition metals HSE06 was usually wider than the measured gap, mostly an edge of absorption, by 0.4 to 1.0 eV.", "Coordinates of k are in the reciprocal axes of the conventional cell."], "caution": "Some of these results are doubtful; see the notes after them.", "structure": {"cell": {"a": 16.929, "b": 7.262, "c": 6.933}, "sites": [["Rb", "2e", 0.25, 0, 0.499], ["Nb", "4g", 0, 0.2925, 0], ["Nb", "4j", 0.1392, 0.5, 0.1193], ["Br", "2f", 0.25, 0.5, 0.4174], ["Br", "4i", 0.0848, 0, 0.8563], ["Br", "4j", 0.0862, 0.5, 0.7732], ["Br", "4k", 0.25, 0.2616, 0.9802], ["Br", "8l", 0.0796, 0.2431, 0.3237]], "relaxed_in": "r²SCAN+rVV10", "starting_structure": "a calculated one from the Materials Project"}, "values": {"refractive_index_at_long_wavelengths": 2.61, "electronic_permittivity": 6.8, "refractive_index_at_589_nm": 2.46, "refractive_index_at_589_nm_by_polarisation": {"along a": 2.27, "along b": 2.8, "along c": 2.26}, "birefringence_at_long_wavelengths": 0.513, "birefringence_at_589_nm": 0.538, "abbe_number": null, "onset_of_direct_absorption_at_1_per_μm_eV": 1.29, "onset_above_band_gap_eV": 0.19, "onset_of_direct_absorption_at_10_per_μm_eV": 1.42, "direct_absorption_at_589_nm_per_μm": 2.7, "efficiency_of_an_ideal_solar_cell_0.5_μm_thick_by_direct_absorption_percent": 26.5}, "ground_state": {"method": "r²SCAN+rVV10", "program": "dft", "energy_above_hull_meV_per_atom": 3, "magnetic_order": "none"}, "notes_on_the_results": {"notes": ["Every transition is moved up by 0.63 eV, which makes the least direct gap 1.16 eV, as in HSE06. The band gap in HSE06 is 1.10 eV, and without phonons nothing is absorbed between the two.", "The transition across r²SCAN+rVV10's least direct gap, at the zone-boundary point k = (0, 0, 0.5), is forbidden or nearly so: its Kane energy 2|p|²/m is under 0.01 eV. The first transition at that point whose mean Kane energy is 1 eV or more lies 2.11 eV higher.", "Some polarisation reaches 1 per μm at 1.27 eV, and at 2.15 eV all of them do, a spread of 0.88 eV. By axis, it is first reached at 1.27 eV along a, 2.01 eV along b and 1.31 eV along c.", "Up to 8 eV, the mean ε₂, smoothed by 0.1 eV, has peaks of 3.8 at 1.5 eV, 5.5 at 3.3 eV, 8.2 at 3.9 eV and 5.5 at 6.9 eV.", "Light of 589 nm lies above the direct gap, so the index there is the real part of a complex one, which we haven't tested and which can change fast with the wavelength. The mean index rises by 0.6548 from 656 to 486 nm, for an Abbe number of 2.2, which doesn't count, since the crystal absorbs at or near those wavelengths.", "Sunlight (AM1.5G) offers 44.2 mA/cm² above the band gap of 1.10 eV, of which a film 500 nm thick on a mirror, with no reflection at its front, absorbs 35.9 by direct transitions. With only the radiative loss of a perfect absorber with that gap, a film's efficiency would be 26.5%. That is as uncertain as the absorption near the edge.", "The shift exceeds the gap that it corrects, so the strength of the absorption near the edge is uncertain.", "The remaining notes are on the crystal's structure and ground state.", "In r²SCAN+rVV10, a gap as narrow as this crystal's is often half the real one, or less."]}, "run_times": {"this_property": ["HSE06 single point with band energies (32 atoms, 12 k-points, bands at 7 k-points): 35 s on 32 vCPUs (AMD EPYC).", "r²SCAN+rVV10 single point with independent-particle optics (32 atoms, 48 k-points, 24-point k-mesh for the optics, 331 bands, k·p interpolation between the k-points): 76 s on 16 vCPUs (AMD EPYC).", "r²SCAN+rVV10 single point with independent-particle optics (32 atoms, 48 k-points, 1 k-point for the optics, 89 empty bands): 49 s on 16 vCPUs (AMD EPYC).", "Together these used 52 vCPU-minutes."]}}